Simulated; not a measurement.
{"formula": "CuSn2TeS3", "space_group": "R-3m", "property": "band gap under pressure", "method": {"name": "r²SCAN+rVV10, from cells of slightly less and more volume with the shape and atoms relaxed, at 0 K", "program": "dft", "known_error": "In our tests of r²SCAN on nine mostly stiff crystals without moments, the gap's dE/d ln V was on average 1.0 eV from the measured one and its dE/dP 7 meV per GPa, though a soft crystal's error per GPa can be many times that."}, "notes": ["The slopes leave out spin–orbit coupling, which can change them.", "The remaining notes are on the crystal's structure and ground state.", "r²SCAN+rVV10 puts Cu's and Ag's filled d levels too high, so such a compound's gap is typically 0.6 to 1.1 eV too narrow, and can close."], "structure": {"cell": {"a": 7.6, "c": 20.233}, "sites": [["Cu", "6c", 0, 0, 0.4336], ["Sn", "3a", 0, 0, 0], ["Sn", "9d", 0.5, 0, 0.5], ["Te", "6c", 0, 0, 0.2602], ["S", "18h", 0.1628, 0.8372, 0.0962]], "relaxed_in": "r²SCAN+rVV10", "starting_structure": "a calculated one from the Alexandria database"}, "values": {"gap_slope_with_pressure_meV_per_GPa": -142, "gap_slope_with_log_volume_eV": 6.08, "least_direct_gap_slope_with_log_volume_eV": 3.52, "hydrostatic_bulk_modulus_GPa": 42.8}, "ground_state": {"method": "r²SCAN+rVV10", "program": "dft", "energy_above_hull_meV_per_atom": 51, "band_gap_eV": 0.17, "band_gap_with_spin_orbit_eV": 0.16, "magnetic_order": "none"}, "notes_on_the_results": {"notes": ["With 1% less and more volume (steps of 0.01 in ln V), and the shape and atoms relaxed, the pressure changes by +0.44 and −0.42 GPa, which is a bulk modulus of 42.8 GPa. Each 1% of volume changes a by 0.14% and c by 0.71%.", "The r²SCAN+rVV10 gap changes by −61 meV when squeezed and by +60 meV when stretched, so dE/d ln V is 6.08 eV and dE/dP is −142.1 meV per GPa.", "The least direct gap changes by −35 meV when squeezed and by +36 meV when stretched, so its dE/d ln V is 3.52 eV and its dE/dP is −82.2 meV per GPa."]}, "run_times": {"this_property": ["r²SCAN+rVV10 relaxation in a fixed cell, 5 runs (14 atoms, 5×5×5 k-mesh): from 9 s (1 step) to 18 s (5 steps) on 16 vCPUs (AMD EPYC), summing to 62 s.", "r²SCAN+rVV10 single point with band energies, 3 runs (14 atoms, 4×4×4 k-mesh, bands at 63 k-points): 10 to 11 s each on 16 vCPUs (AMD EPYC), summing to 32 s.", "Together these used 25 vCPU-minutes."]}}